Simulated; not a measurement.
{"material": "Bi₂Te₂S on ZrS₃", "family": "stacked monolayers of unlike semiconductors", "design": {"first": "ZrS3", "second": "Bi2Te2S"}, "what": "The band offsets of one monolayer on another. The barrier for an electron is the second sheet's conduction edge less the first's, and for a hole the first's valence edge less the second's. Where a sheet's two faces are of different elements, the one named last faces the other sheet. A polar sheet's free structure may be given either way up. No sheet's stability was tested. Structures are Cartesian, in Å.", "method": "The programs are VASP 6.6.1 (our patched build r9) and our DFT code, both without spin polarisation. Each free sheet is relaxed in r²SCAN+rVV10 in VASP, within its structure type, after a rough relaxation in PBEsol. Its band edges against the vacuum are from HSE06 in VASP, plus a shift by spin–orbit coupling. Its r²SCAN edges, which are given for comparison, are also VASP's, without the coupling. For ZrS₃, the spin–orbit shift is from r²SCAN in VASP. For Bi₂Te₂S, the spin–orbit shift is the difference between HSE06's bands with and without the coupling, in our DFT code. That sheet's bands are then interpolated onto a finer k-mesh, with the help of r²SCAN's bands with the coupling, also from our DFT code. A slightly strained common cell gives the spacing, the binding and the dipole that joining makes, which is added to the offsets. The stack is relaxed in r²SCAN+rVV10 in VASP, with no dipole correction, and then in our DFT code, with a dipole correction, to forces of 0.03 eV/Å. Its binding and dipole are from single points in r²SCAN+rVV10 in our DFT code, with a dipole correction and without spin–orbit coupling. The common cell stands for a twisted or incommensurate stack, on which the spacing and binding depend. The sheets' mixing of states and screening of each other are left out, as are excitons, and an alloy is one ordered cell. The check against measurements used only VASP, with spin–orbit shifts from r²SCAN, so the steps in our DFT code are untested against measurement.", "check_against_measurements": {"summary": "No barrier for electrons was scored against a measurement in this family. Five between dichalcogenides of Mo, W or Pt were missed by 0.07 eV on average (Baranowski 2017, Li 2021, Catanzaro 2023, Zhao 2024, Zhang 2025). The one that was found for another sheet, from MoS₂ into BN, is converted from two measurements for holes that disagree (Xing 2020, Huberich 2026), and the calculation is 1.3 eV under their mean. The barrier for holes failed its check, mostly through doubtful measurements that it missed by up to 2.8 eV, as from WSe₂ into SnS₂ (Zribi 2019). It was 0.4 to 0.5 eV too small into BN from three dichalcogenides (Ulstrup 2019, Sushko 2020, Magorrian 2022), and 0.4 too large from MoSe₂ into PbI₂ (Xiao 2020). From WS₂ into GaS it is 0.97 eV, against 0.58 for stoichiometric GaS and 0.92 for a sulphur-poor film (Lu 2021). The least change below is a guess from those misses. No binding energy was checked.", "properties": {"barrier for electrons": {"bar": "unchecked", "least_change_taken_as_resolved": "0.6 eV"}}, "failed": {"barrier for holes": "an error in a change of 1.12 eV, against a bar of 0.35 and 1.07 for predicting no change, mostly through three doubtful measurements among nine"}}, "caution": "Some of these results are doubtful; see the notes after them.", "first": {"name": "ZrS3", "formula": "ZrS3", "structure_type": "chains of trigonal prisms, like ZrSe₃", "edges_against_the_facing_vacuum_eV": {"r2SCAN": {"valence": -6.283, "conduction": -4.78}, "HSE06": {"valence": -6.617, "conduction": -4.6}, "HSE06_with_spin_orbit_shift": {"valence": -6.613, "conduction": -4.6}}, "edges_in_this_cell's_zone": ["0.24 Å⁻¹ from Γ", "Γ"], "gap_eV": 2.013, "least_direct_gap_eV": 2.033, "vacuum_rise_from_far_to_facing_side_eV": -0.0, "before_relaxing": {"symbols": ["Zr", "Zr", "S", "S", "S", "S", "S", "S"], "cell": [[3.676942, 0.0, 0.0], [0.0, 5.219255, 0.0], [0.0, 0.0, 19.914611]], "positions": [[2.757707, 0.743109, 11.330891], [0.919236, 3.323566, 8.58372], [0.919236, 4.903999, 12.865038], [0.919236, 0.728393, 9.471279], [2.757707, 3.338282, 10.443332], [0.919236, 1.761316, 12.914611], [2.757707, 2.305359, 7.0], [2.757707, 4.381931, 7.049573]]}, "relaxed": {"symbols": ["Zr", "Zr", "S", "S", "S", "S", "S", "S"], "cell": [[3.635424, 0.0, 0.0], [0.0, 5.155382, 0.0], [0.0, 0.0, 19.916545]], "positions": [[2.726569, 0.718008, 11.340712], [0.908857, 3.298899, 8.575833], [0.908857, 4.837023, 12.907882], [0.908857, 0.720564, 9.472277], [2.726569, 3.296344, 10.444268], [0.908857, 1.74495, 12.916545], [2.726569, 2.271957, 7.0], [2.726569, 4.335267, 7.008663]]}}, "second": {"name": "Bi2Te2S", "formula": "Bi2Te2S", "structure_type": "five planes, like Bi₂Te₃", "edges_against_the_facing_vacuum_eV": {"r2SCAN": {"valence": -5.664, "conduction": -4.424}, "HSE06": {"valence": -5.842, "conduction": -4.404}, "HSE06_with_spin_orbit_shift": {"valence": -5.607, "conduction": -5.032}}, "edges_in_this_cell's_zone": ["0.12 Å⁻¹ from Γ", "Γ"], "gap_eV": 0.576, "least_direct_gap_eV": 0.724, "vacuum_rise_from_far_to_facing_side_eV": 0.0, "before_relaxing": {"symbols": ["Te", "Bi", "S", "Bi", "Te"], "cell": [[4.5, 0.0, 0.0], [-2.25, 3.897114, 0.0], [0.0, 0.0, 18.231097]], "positions": [[0.0, 0.0, 7.0], [0.0, 2.598076, 8.5], [2.25, 1.299038, 9.115549], [0.0, 0.0, 9.731097], [0.0, 2.598076, 11.231097]]}, "relaxed": {"symbols": ["Te", "Bi", "S", "Bi", "Te"], "cell": [[4.242655, 0.0, 0.0], [-2.121328, 3.674247, 0.0], [0.0, 0.0, 21.050007]], "positions": [[0.0, 0.0, 7.0], [0.0, 2.449498, 8.779352], [2.121328, 1.224749, 10.525004], [-0.0, 0.0, 12.270655], [0.0, 2.449498, 14.050007]]}}, "alignment": "type I, with both carriers lowest in Bi₂Te₂S", "barriers_from_first_into_second_eV": {"electron": -0.421, "hole": -1.017}, "stack": {"principal_strains": [[0.0212, -0.0121], [0.0126, -0.02]], "spacing_A": 3.493, "rigid_binding_meV_per_A2": 14.83, "rise_of_second_sheet_by_the_dipole_eV": 0.011, "before_relaxing": {"symbols": ["Zr", "Zr", "S", "S", "S", "S", "S", "S", "Zr", "Zr", "S", "S", "S", "S", "S", "S", "Zr", "Zr", "S", "S", "S", "S", "S", "S", "Zr", "Zr", "S", "S", "S", "S", "S", "S", "Zr", "Zr", "S", "S", "S", "S", "S", "S", "Zr", "Zr", "S", "S", "S", "S", "S", "S", "Zr", "Zr", "S", "S", "S", "S", "S", "S", "Zr", "Zr", "S", "S", "S", "S", "S", "S", "Zr", "Zr", "S", "S", "S", "S", "S", "S", "Te", "Bi", "S", "Bi", "Te", "Te", "Bi", "S", "Bi", "Te", "Te", "Bi", "S", "Bi", "Te", "Te", "Bi", "S", "Bi", "Te", "Te", "Bi", "S", "Bi", "Te", "Te", "Bi", "S", "Bi", "Te", "Te", "Bi", "S", "Bi", "Te", "Te", "Bi", "S", "Bi", "Te", "Te", "Bi", "S", "Bi", "Te", "Te", "Bi", "S", "Bi", "Te", "Te", "Bi", "S", "Bi", "Te"], "cell": [[11.066788, 0.0, 0.0], [0.406624, 15.376485, 0.0], [0.0, 0.0, 30.458552]], "positions": [[2.785575, 0.713846, 11.340712], [1.008965, 3.279774, 8.575833], [1.049405, 4.808982, 12.907882], [0.941178, 0.716387, 9.472277], [2.853363, 3.277234, 10.444268], [0.96811, 1.734834, 12.916545], [2.826431, 2.258786, 7.0], [2.880678, 4.310134, 7.008663], [2.921117, 5.839341, 11.340712], [1.144507, 8.405269, 8.575833], [1.184946, 9.934477, 12.907882], [1.076719, 5.841882, 9.472277], [2.988904, 8.402729, 10.444268], [1.103652, 6.860329, 12.916545], [2.961972, 7.384281, 7.0], [3.016219, 9.435629, 7.008663], [3.056658, 10.964836, 11.340712], [1.280048, 13.530764, 8.575833], [1.320487, 15.059972, 12.907882], [1.21226, 10.967377, 9.472277], [3.124446, 13.528224, 10.444268], [1.239193, 11.985824, 12.916545], [3.097513, 12.509776, 7.0], [3.15176, 14.561124, 7.008663], [6.474505, 0.713846, 11.340712], [4.697895, 3.279774, 8.575833], [4.738334, 4.808982, 12.907882], [4.630107, 0.716387, 9.472277], [6.542292, 3.277234, 10.444268], [4.65704, 1.734834, 12.916545], [6.51536, 2.258786, 7.0], [6.569607, 4.310134, 7.008663], [6.610046, 5.839341, 11.340712], [4.833436, 8.405269, 8.575833], [4.873875, 9.934477, 12.907882], [4.765649, 5.841882, 9.472277], [6.677834, 8.402729, 10.444268], [4.792581, 6.860329, 12.916545], [6.650901, 7.384281, 7.0], [6.705148, 9.435629, 7.008663], [6.745587, 10.964836, 11.340712], [4.968978, 13.530764, 8.575833], [5.009417, 15.059972, 12.907882], [4.90119, 10.967377, 9.472277], [6.813375, 13.528224, 10.444268], [4.928122, 11.985824, 12.916545], [6.786443, 12.509776, 7.0], [6.84069, 14.561124, 7.008663], [10.163434, 0.713846, 11.340712], [8.386824, 3.279774, 8.575833], [8.427264, 4.808982, 12.907882], [8.319037, 0.716387, 9.472277], [10.231222, 3.277234, 10.444268], [8.345969, 1.734834, 12.916545], [10.20429, 2.258786, 7.0], [10.258536, 4.310134, 7.008663], [10.298976, 5.839341, 11.340712], [8.522366, 8.405269, 8.575833], [8.562805, 9.934477, 12.907882], [8.454578, 5.841882, 9.472277], [10.366763, 8.402729, 10.444268], [8.48151, 6.860329, 12.916545], [10.339831, 7.384281, 7.0], [10.394078, 9.435629, 7.008663], [10.434517, 10.964836, 11.340712], [8.657907, 13.530764, 8.575833], [8.698346, 15.059972, 12.907882], [8.590119, 10.967377, 9.472277], [10.502305, 13.528224, 10.444268], [8.617052, 11.985824, 12.916545], [10.475372, 12.509776, 7.0], [10.529619, 14.561124, 7.008663], [8.691266, 12.75076, 23.458552], [7.958941, 10.42099, 21.6792], [6.331443, 12.284807, 19.933548], [8.691266, 12.75076, 18.187897], [7.958941, 10.42099, 16.408545], [9.58644, 8.557174, 23.458552], [8.854115, 6.227403, 21.6792], [7.226617, 8.09122, 19.933548], [9.58644, 8.557174, 18.187897], [8.854115, 6.227403, 16.408545], [10.481614, 4.363587, 23.458552], [9.74929, 2.033816, 21.6792], [8.121791, 3.897633, 19.933548], [10.481614, 4.363587, 18.187897], [9.74929, 2.033816, 16.408545], [4.703945, 14.148623, 23.458552], [3.97162, 11.818852, 21.6792], [2.344122, 13.682669, 19.933548], [4.703945, 14.148623, 18.187897], [3.97162, 11.818852, 16.408545], [5.599119, 9.955036, 23.458552], [4.866795, 7.625266, 21.6792], [3.239296, 9.489082, 19.933548], [5.599119, 9.955036, 18.187897], [4.866795, 7.625266, 16.408545], [6.494293, 5.761449, 23.458552], [5.761969, 3.431679, 21.6792], [4.13447, 5.295495, 19.933548], [6.494293, 5.761449, 18.187897], [5.761969, 3.431679, 16.408545], [7.389467, 1.567862, 23.458552], [7.063767, 14.614577, 21.6792], [5.029644, 1.101908, 19.933548], [7.389467, 1.567862, 18.187897], [7.063767, 14.614577, 16.408545], [1.611798, 11.352898, 23.458552], [0.879474, 9.023128, 21.6792], [10.318763, 10.886944, 19.933548], [1.611798, 11.352898, 18.187897], [0.879474, 9.023128, 16.408545], [2.506972, 7.159311, 23.458552], [1.774648, 4.829541, 21.6792], [11.213938, 6.693357, 19.933548], [2.506972, 7.159311, 18.187897], [1.774648, 4.829541, 16.408545], [3.402147, 2.965725, 23.458552], [2.669822, 0.635954, 21.6792], [1.042324, 2.499771, 19.933548], [3.402147, 2.965725, 18.187897], [2.669822, 0.635954, 16.408545], [0.31, 0.17, 23.458552], [11.051088, 13.216715, 21.6792], [9.423589, 15.080531, 19.933548], [0.31, 0.17, 18.187897], [11.051088, 13.216715, 16.408545]]}, "relaxed": {"symbols": ["Zr", "Zr", "S", "S", "S", "S", "S", "S", "Zr", "Zr", "S", "S", "S", "S", "S", "S", "Zr", "Zr", "S", "S", "S", "S", "S", "S", "Zr", "Zr", "S", "S", "S", "S", "S", "S", "Zr", "Zr", "S", "S", "S", "S", "S", "S", "Zr", "Zr", "S", "S", "S", "S", "S", "S", "Zr", "Zr", "S", "S", "S", "S", "S", "S", "Zr", "Zr", "S", "S", "S", "S", "S", "S", "Zr", "Zr", "S", "S", "S", "S", "S", "S", "Te", "Bi", "S", "Bi", "Te", "Te", "Bi", "S", "Bi", "Te", "Te", "Bi", "S", "Bi", "Te", "Te", "Bi", "S", "Bi", "Te", "Te", "Bi", "S", "Bi", "Te", "Te", "Bi", "S", "Bi", "Te", "Te", "Bi", "S", "Bi", "Te", "Te", "Bi", "S", "Bi", "Te", "Te", "Bi", "S", "Bi", "Te", "Te", "Bi", "S", "Bi", "Te", "Te", "Bi", "S", "Bi", "Te"], "cell": [[11.066788, 0.0, 0.0], [0.406624, 15.376485, 0.0], [0.0, 0.0, 30.505721]], "positions": [[2.783912, 0.713394, 11.372402], [1.005257, 3.273874, 8.591452], [1.059041, 4.773075, 12.846799], [0.94165, 0.715801, 9.513347], [2.851912, 3.273421, 10.446897], [0.937616, 1.733931, 12.954787], [2.853117, 2.234942, 7.035278], [2.843201, 4.304168, 7.033725], [2.907573, 5.839606, 11.34263], [1.146861, 8.404703, 8.572178], [1.23595, 9.898469, 12.853786], [1.067684, 5.843598, 9.487421], [2.991149, 8.401556, 10.428215], [1.062987, 6.839672, 12.952984], [2.995954, 7.366996, 7.01833], [2.987071, 9.436812, 7.015546], [3.07635, 10.962665, 11.346569], [1.286294, 13.532319, 8.591095], [1.350823, 15.040973, 12.914988], [1.225285, 10.969897, 9.490004], [3.129065, 13.52858, 10.449538], [1.23585, 11.966183, 12.938479], [3.137384, 12.497191, 7.038008], [3.127009, 14.566309, 7.036632], [6.472473, 0.706879, 11.369084], [4.694477, 3.269605, 8.587795], [4.747377, 4.838858, 12.939829], [4.628955, 0.710573, 9.512888], [6.535961, 3.271, 10.449096], [4.624175, 1.758623, 12.916193], [6.545163, 2.232766, 7.034975], [6.532551, 4.302141, 7.031337], [6.59869, 5.832415, 11.342714], [4.835693, 8.399539, 8.572552], [4.920447, 9.956482, 12.951944], [4.757627, 5.832147, 9.486206], [6.678364, 8.399221, 10.430034], [4.750839, 6.905882, 12.842198], [6.688006, 7.36539, 7.021443], [6.67538, 9.435017, 7.016842], [6.763632, 10.956916, 11.350257], [4.975588, 13.528489, 8.593806], [5.036433, 15.065221, 12.944754], [4.91531, 10.959718, 9.490722], [6.823243, 13.525281, 10.450684], [4.925282, 12.023813, 12.860656], [6.826031, 12.49645, 7.038011], [6.8129, 14.565584, 7.037054], [10.163812, 0.719313, 11.370537], [8.382472, 3.271075, 8.589259], [8.453171, 4.817291, 12.919486], [8.319528, 0.712586, 9.512209], [10.224532, 3.276555, 10.447844], [8.29508, 1.751196, 12.918275], [10.234488, 2.236057, 7.036086], [10.22117, 4.305182, 7.034688], [10.286197, 5.845415, 11.346512], [8.524927, 8.40225, 8.57617], [8.626713, 9.913565, 12.880183], [8.447428, 5.835656, 9.487564], [10.372275, 8.403449, 10.430671], [8.424905, 6.885991, 12.87978], [10.374071, 7.369374, 7.019163], [10.361621, 9.43907, 7.018544], [10.451962, 10.969287, 11.347494], [8.664907, 13.530942, 8.59125], [8.746635, 15.058285, 12.929601], [8.602551, 10.967618, 9.491286], [10.510026, 13.531199, 10.452238], [8.596092, 11.982438, 12.926197], [10.515384, 12.498796, 7.036213], [10.502823, 14.568201, 7.036074], [8.641197, 12.773517, 23.473049], [7.933573, 10.431981, 21.695729], [6.321616, 12.299208, 19.942726], [8.698668, 12.758122, 18.181017], [7.986186, 10.405507, 16.430034], [9.526727, 8.573616, 23.476789], [8.833463, 6.232343, 21.692976], [7.21545, 8.089734, 19.949156], [9.5976, 8.557301, 18.212054], [8.918933, 6.218766, 16.431056], [10.434224, 4.375826, 23.470018], [9.737531, 2.036283, 21.681145], [8.132322, 3.890048, 19.930104], [10.508783, 4.356436, 18.196285], [9.809587, 2.03181, 16.382906], [4.66051, 14.170736, 23.471938], [3.947961, 11.831431, 21.690256], [2.340823, 13.690931, 19.934296], [4.714609, 14.152188, 18.17119], [3.998023, 11.797878, 16.410233], [5.540552, 9.974579, 23.476336], [4.844136, 7.633317, 21.69598], [3.221521, 9.50439, 19.949918], [5.597703, 9.95888, 18.212888], [4.9168, 7.623195, 16.423661], [6.439776, 5.773494, 23.471557], [5.74718, 3.433698, 21.685344], [4.136962, 5.292918, 19.936453], [6.510014, 5.75419, 18.193188], [5.827868, 3.42458, 16.381631], [7.347932, 1.586008, 23.466755], [7.046814, 14.622321, 21.684201], [5.037872, 1.100705, 19.925282], [7.410747, 1.564534, 18.162448], [7.100461, 14.597206, 16.377596], [1.556495, 11.376625, 23.476382], [0.854056, 9.035029, 21.699569], [10.302788, 10.903306, 19.945868], [1.60656, 11.355549, 18.18699], [0.91476, 9.004089, 16.42139], [2.449181, 7.173689, 23.47488], [1.758587, 4.832661, 21.690985], [11.211162, 6.69095, 19.944929], [2.5244, 7.1563, 18.205403], [1.840304, 4.826294, 16.410414], [3.35883, 2.978322, 23.467307], [2.655145, 0.638664, 21.680494], [1.059452, 2.490411, 19.929347], [3.432786, 2.959989, 18.172356], [2.7201, 0.626653, 16.379191], [0.268106, 0.190016, 23.469525], [11.031166, 13.228264, 21.687219], [9.430193, 15.091775, 19.930636], [0.325411, 0.170672, 18.165301], [11.078446, 13.205675, 16.382782]]}}, "notes_on_the_results": {"warnings": ["One barrier is too near zero for this method to settle the type of alignment."]}, "run_times": ["HSE06 bands of a free sheet in our DFT code, on 12×12 k-points (5 atoms): 15 s on 16 vCPUs (AMD EPYC).", "HSE06 bands of a free sheet with spin–orbit coupling in our DFT code, on 12×12 k-points (5 atoms): 1,096 s on 16 vCPUs (Intel Xeon).", "r²SCAN bands of a free sheet with spin–orbit coupling in our DFT code, on 24×24 k-points (5 atoms): 25 s on 16 vCPUs (Intel Xeon).", "relaxation in r²SCAN+rVV10, in our DFT code (127 atoms): 78 s on 16 vCPUs (AMD EPYC).", "single point in r²SCAN+rVV10, in our DFT code, 3 runs (55 to 127 atoms): 28 to 67 s each on 16 vCPUs (AMD EPYC, Intel Xeon)."]}